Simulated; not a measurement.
{"formula": "K2PdO3", "space_group": "P6_3/mcm", "property": "Bader charges", "method": {"name": "r²SCAN, with Bader's analysis of the density", "program": "our DFT code", "known_error": "In our tests on over 100 crystals, our DFT code's and VASP's mean charges of an element differed by 0.01 e in the median, and by about 0.3 e at most, in perchlorates, where our DFT code's match a calculation with all the electrons."}, "notes": ["A Bader charge is not an oxidation state: in a salt it's usually smaller, and in an alloy it also counts how the atoms share the space.", "Our own script averages the atoms' charges, and gives any maximum of the density on a bond between two like atoms of a non-metal or metalloid to those atoms.", "The remaining notes are on the crystal's structure and ground state.", "In our tests on compounds of Rh, Ir, Pd, Pt or Au with oxygen or a halogen, the gap in r²SCAN was typically 30 to 50% narrower than HSE06's, which may itself be too wide."], "values": {"mean_charges_e": {"K": 0.83, "Pd": 1.38, "O": -1.02}, "mean_basin_volumes_Å3": {"K": 16.9, "Pd": 12.3, "O": 13.8}}, "structure": {"cell": {"a": 5.974, "c": 5.663}, "sites": [["K", "4d", "1/3", "2/3", 0], ["Pd", "2b", 0, 0, 0], ["O", "6g", 0.2474, 0, 0.25]], "relaxed_in": "r²SCAN", "starting_structure": "a calculated one from the Alexandria database"}, "ground_state": {"method": "r²SCAN", "program": "our DFT code", "energy_above_hull_meV_per_atom": 0, "magnetic_order": "none"}, "run_times": {"this_property": ["Our DFT code, r²SCAN single point with Bader charges (12 atoms, 7×7×7 k-mesh): 13 s on 4 vCPUs (Intel Xeon)."]}}